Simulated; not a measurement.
{"material": "amorphous Zn₀.₈Si₀.₂O₀.₈₇N₀.₂₂ on GaN", "family": "amorphous insulators on GaN and silicon carbide", "design": {"channel": "GaN", "host": "Zn", "guest": "Si", "share": 0.2, "nitrogen": 0.2}, "what": "one periodic stack of amorphous Zn₀.₈Si₀.₂O₀.₈₇N₀.₂₂ and GaN(0001), with two interfaces", "formula": "Ga120Zn56H18N136O69Si14", "method": "Quenched from the melt with the learned potential PET-MAD, and partly relaxed in r²SCAN with the channel's inner planes held. The barriers use this stack's line-up, HSE06 edges for the channel, and dielectric-dependent PBE0 edges for the vibrating glass. The channel is two mirrored halves, whose backs are capped with hydrogen and face each other across a gap.", "check_against_measurements": {"summary": "Barriers for holes were compared with 18 photoemission values from three groups, mostly of simple oxides on GaN. A change of insulator within one group's values was 0.63 eV off, against 1.03 eV for predicting no change, but among the metal oxides alone it was hardly better than predicting no change. Barriers for electrons failed the same check (1.6 eV off, no better than no change), and oxynitrides, the interface's own dipole and the other properties are unchecked.", "properties": {"barrier for holes": {"bar": "missed, with an error in a change of 0.63 eV, where 0.5 was allowed and predicting no change gives 1.03", "least_change_taken_as_resolved": "0.65 eV"}}, "failed": {"barrier for electrons": "an error in a change of 1.63 eV, against a bar of 0.50 and 1.60 for predicting no change"}}, "known_limit": "Against 12 measured cases on GaN and SiC, ten of this method's conduction edges were within about 0.8 eV, as often high as low. MgO's was about 3 eV too low, and that of an oxide of Al and Ti 1.5 eV too high. So a change in the barrier for electrons between insulators was no better than predicting none.", "caveats": ["By our own rule, a cell is partly crystallised if its cations' strongest Bragg peak is over half a perfect crystal's. Glassy ones have 0.15 to 0.4 of it, and some lie between.", "The hybrid's gaps of these glasses can miss those of real films by about 2 eV either way. Silica's is 9.9 eV against a measured 8.9 (Afanas'ev and Stesmans, 2000), and MgO's barriers on GaN are 2.3 eV for holes and 0.1 for electrons, against a measured 1.2 and 2.8 (Supardan and colleagues, 2019)."], "against_photoemission": "This very pair wasn't compared. In the check's ZnO on GaN, the barrier for holes is 0.71 eV below one group's measured value. Nitrogen moves the valence edge, and this design may miss by another amount.", "quench_ps": 13.8, "partly_crystallised": false, "strongest_bragg_peak_of_the_cations": 0.222, "barriers_ev": {"electrons": 0.392, "holes": -0.009}, "r2scan_gap_at_one_k_point_ev": 1.339, "largest_force_left_ev_angstrom": 0.186, "structure_from_learned_potential": {"lattice_angstrom": [[9.567, 5.524, 0.0], [-9.567, 5.524, 0.0], [0.0, 0.0, 49.976]], "sites_fractional": [["Ga", 0.9969, 0.5003, 0.5591], ["Ga", 0.1646, 0.8321, 0.559], ["Ga", 0.9973, 0.9979, 0.5601], ["Ga", 0.1616, 0.3265, 0.5609], ["Ga", 0.3307, 0.6623, 0.5606], ["Ga", 0.3281, 0.1672, 0.5636], ["Ga", 0.4992, 0.4962, 0.562], ["Ga", 0.6624, 0.8305, 0.5615], ["Ga", 0.4915, 0.9933, 0.562], ["Ga", 0.6596, 0.3242, 0.5627], ["Ga", 0.8298, 0.664, 0.5599], ["Ga", 0.8244, 0.1608, 0.5632], ["N", 0.1663, 0.6652, 0.5475], ["N", 0.329, 0.0019, 0.5488], ["N", 0.1638, 0.164, 0.5479], ["N", 0.3297, 0.4941, 0.5491], ["N", 0.4962, 0.8292, 0.5486], ["N", 0.4967, 0.3286, 0.5495], ["N", 0.6643, 0.6648, 0.5486], ["N", 0.8294, 0.9987, 0.5493], ["N", 0.6604, 0.1598, 0.549], ["N", 0.8257, 0.4939, 0.5489], ["N", 0.9963, 0.831, 0.5477], ["N", 0.9935, 0.3291, 0.55], ["Ga", 0.1674, 0.6668, 0.5087], ["Ga", 0.3335, 0.0014, 0.5096], ["Ga", 0.1673, 0.1664, 0.5092], ["Ga", 0.3332, 0.4992, 0.5096], ["Ga", 0.4998, 0.8333, 0.5095], ["Ga", 0.4994, 0.3323, 0.5101], ["Ga", 0.6661, 0.6665, 0.5094], ["Ga", 0.8326, 0.0001, 0.5097], ["Ga", 0.6659, 0.1658, 0.5099], ["Ga", 0.8314, 0.4986, 0.5093], ["Ga", 0.9996, 0.8334, 0.5088], ["Ga", 0.9989, 0.3319, 0.5098], ["N", 0.0, 0.5, 0.4966], ["N", 0.1667, 0.8333, 0.4966], ["N", 0.0, 0.0, 0.4966], ["N", 0.1667, 0.3333, 0.4966], ["N", 0.3333, 0.6667, 0.4966], ["N", 0.3333, 0.1667, 0.4966], ["N", 0.5, 0.5, 0.4966], ["N", 0.6667, 0.8333, 0.4966], ["N", 0.5, 0.0, 0.4966], ["N", 0.6667, 0.3333, 0.4966], ["N", 0.8333, 0.6667, 0.4966], ["N", 0.8333, 0.1667, 0.4966], ["Ga", 0.0, 0.5, 0.4575], ["Ga", 0.1667, 0.8333, 0.4575], ["Ga", 0.0, 0.0, 0.4575], ["Ga", 0.1667, 0.3333, 0.4575], ["Ga", 0.3333, 0.6667, 0.4575], ["Ga", 0.3333, 0.1667, 0.4575], ["Ga", 0.5, 0.5, 0.4575], ["Ga", 0.6667, 0.8333, 0.4575], ["Ga", 0.5, 0.0, 0.4575], ["Ga", 0.6667, 0.3333, 0.4575], ["Ga", 0.8333, 0.6667, 0.4575], ["Ga", 0.8333, 0.1667, 0.4575], ["N", 0.1667, 0.6667, 0.4447], ["N", 0.3333, 1.0, 0.4447], ["N", 0.1667, 0.1667, 0.4447], ["N", 0.3333, 0.5, 0.4447], ["N", 0.5, 0.8333, 0.4447], ["N", 0.5, 0.3333, 0.4447], ["N", 0.6667, 0.6667, 0.4447], ["N", 0.8333, 1.0, 0.4447], ["N", 0.6667, 0.1667, 0.4447], ["N", 0.8333, 0.5, 0.4447], ["N", 0.0, 0.8333, 0.4447], ["N", 1.0, 0.3333, 0.4447], ["Ga", 0.1667, 0.6667, 0.4055], ["Ga", 0.3333, 1.0, 0.4055], ["Ga", 0.1667, 0.1667, 0.4055], ["Ga", 0.3333, 0.5, 0.4055], ["Ga", 0.5, 0.8333, 0.4055], ["Ga", 0.5, 0.3333, 0.4055], ["Ga", 0.6667, 0.6667, 0.4055], ["Ga", 0.8333, 1.0, 0.4055], ["Ga", 0.6667, 0.1667, 0.4055], ["Ga", 0.8333, 0.5, 0.4055], ["Ga", 0.0, 0.8333, 0.4055], ["Ga", 1.0, 0.3333, 0.4055], ["N", 0.0, 0.5, 0.3927], ["N", 0.1667, 0.8333, 0.3927], ["N", 0.0, 0.0, 0.3927], ["N", 0.1667, 0.3333, 0.3927], ["N", 0.3333, 0.6667, 0.3927], ["N", 0.3333, 0.1667, 0.3927], ["N", 0.5, 0.5, 0.3927], ["N", 0.6667, 0.8333, 0.3927], ["N", 0.5, 0.0, 0.3927], ["N", 0.6667, 0.3333, 0.3927], ["N", 0.8333, 0.6667, 0.3927], ["N", 0.8333, 0.1667, 0.3927], ["Ga", 0.0, 0.5, 0.3535], ["Ga", 0.1667, 0.8333, 0.3535], ["Ga", 0.0, 0.0, 0.3535], ["Ga", 0.1667, 0.3333, 0.3535], ["Ga", 0.3333, 0.6667, 0.3535], ["Ga", 0.3333, 0.1667, 0.3535], ["Ga", 0.5, 0.5, 0.3535], ["Ga", 0.6667, 0.8333, 0.3535], ["Ga", 0.5, 0.0, 0.3535], ["Ga", 0.6667, 0.3333, 0.3535], ["Ga", 0.8333, 0.6667, 0.3535], ["Ga", 0.8333, 0.1667, 0.3535], ["N", 0.1667, 0.6667, 0.3407], ["N", 0.3333, 1.0, 0.3407], ["N", 0.1667, 0.1667, 0.3407], ["N", 0.3333, 0.5, 0.3407], ["N", 0.5, 0.8333, 0.3407], ["N", 0.5, 0.3333, 0.3407], ["N", 0.6667, 0.6667, 0.3407], ["N", 0.8333, 1.0, 0.3407], ["N", 0.6667, 0.1667, 0.3407], ["N", 0.8333, 0.5, 0.3407], ["N", 0.0, 0.8333, 0.3407], ["N", 1.0, 0.3333, 0.3407], ["H", 0.3333, 1.0, 0.3203], ["H", 0.1667, 0.1667, 0.3203], ["H", 0.3333, 0.5, 0.3203], ["H", 0.5, 0.8333, 0.3203], ["H", 0.6667, 0.6667, 0.3203], ["H", 0.6667, 0.1667, 0.3203], ["H", 0.8333, 0.5, 0.3203], ["H", 0.0, 0.8333, 0.3203], ["H", 1.0, 0.3333, 0.3203], ["Ga", 0.9983, 0.5001, 0.998], ["Ga", 0.1647, 0.8333, 0.9994], ["Ga", 0.0014, 0.0039, 0.0027], ["Ga", 0.1681, 0.332, 0.9973], ["Ga", 0.332, 0.6669, 0.9975], ["Ga", 0.333, 0.1686, 0.0006], ["Ga", 0.5002, 0.5016, 0.0022], ["Ga", 0.6717, 0.8293, 0.9974], ["Ga", 0.5068, 0.0004, 0.9996], ["Ga", 0.6668, 0.3296, 0.0017], ["Ga", 0.8343, 0.6681, 0.004], ["Ga", 0.8336, 0.1633, 0.9974], ["N", 0.1657, 0.6656, 0.0114], ["N", 0.3358, 0.0004, 0.0119], ["N", 0.1717, 0.1728, 0.0136], ["N", 0.331, 0.5005, 0.0115], ["N", 0.5018, 0.8295, 0.0108], ["N", 0.5012, 0.334, 0.0128], ["N", 0.6654, 0.6668, 0.0143], ["N", 0.8278, 0.997, 0.0129], ["N", 0.6689, 0.1654, 0.0136], ["N", 0.834, 0.4976, 0.013], ["N", 0.0028, 0.8356, 0.0137], ["N", 0.0021, 0.3338, 0.0106], ["Ga", 0.1667, 0.6662, 0.0512], ["Ga", 0.334, 1.0, 0.0515], ["Ga", 0.1679, 0.1686, 0.0523], ["Ga", 0.3318, 0.4999, 0.0514], ["Ga", 0.5006, 0.8325, 0.0509], ["Ga", 0.5002, 0.3331, 0.0523], ["Ga", 0.6662, 0.6678, 0.0528], ["Ga", 0.8312, 0.9995, 0.0517], ["Ga", 0.6674, 0.1658, 0.0521], ["Ga", 0.834, 0.4989, 0.0523], ["Ga", 0.0015, 0.8344, 0.0526], ["Ga", 0.0002, 0.3329, 0.0506], ["N", 0.0, 0.5, 0.0648], ["N", 0.1667, 0.8333, 0.0648], ["N", 0.0, 0.0, 0.0648], ["N", 0.1667, 0.3333, 0.0648], ["N", 0.3333, 0.6667, 0.0648], ["N", 0.3333, 0.1667, 0.0648], ["N", 0.5, 0.5, 0.0648], ["N", 0.6667, 0.8333, 0.0648], ["N", 0.5, 0.0, 0.0648], ["N", 0.6667, 0.3333, 0.0648], ["N", 0.8333, 0.6667, 0.0648], ["N", 0.8333, 0.1667, 0.0648], ["Ga", 0.0, 0.5, 0.1039], ["Ga", 0.1667, 0.8333, 0.1039], ["Ga", 0.0, 0.0, 0.1039], ["Ga", 0.1667, 0.3333, 0.1039], ["Ga", 0.3333, 0.6667, 0.1039], ["Ga", 0.3333, 0.1667, 0.1039], ["Ga", 0.5, 0.5, 0.1039], ["Ga", 0.6667, 0.8333, 0.1039], ["Ga", 0.5, 0.0, 0.1039], ["Ga", 0.6667, 0.3333, 0.1039], ["Ga", 0.8333, 0.6667, 0.1039], ["Ga", 0.8333, 0.1667, 0.1039], ["N", 0.1667, 0.6667, 0.1167], ["N", 0.3333, 1.0, 0.1167], ["N", 0.1667, 0.1667, 0.1167], ["N", 0.3333, 0.5, 0.1167], ["N", 0.5, 0.8333, 0.1167], ["N", 0.5, 0.3333, 0.1167], ["N", 0.6667, 0.6667, 0.1167], ["N", 0.8333, 1.0, 0.1167], ["N", 0.6667, 0.1667, 0.1167], ["N", 0.8333, 0.5, 0.1167], ["N", 0.0, 0.8333, 0.1167], ["N", 1.0, 0.3333, 0.1167], ["Ga", 0.1667, 0.6667, 0.1559], ["Ga", 0.3333, 1.0, 0.1559], ["Ga", 0.1667, 0.1667, 0.1559], ["Ga", 0.3333, 0.5, 0.1559], ["Ga", 0.5, 0.8333, 0.1559], ["Ga", 0.5, 0.3333, 0.1559], ["Ga", 0.6667, 0.6667, 0.1559], ["Ga", 0.8333, 1.0, 0.1559], ["Ga", 0.6667, 0.1667, 0.1559], ["Ga", 0.8333, 0.5, 0.1559], ["Ga", 0.0, 0.8333, 0.1559], ["Ga", 1.0, 0.3333, 0.1559], ["N", 0.0, 0.5, 0.1687], ["N", 0.1667, 0.8333, 0.1687], ["N", 0.0, 0.0, 0.1687], ["N", 0.1667, 0.3333, 0.1687], ["N", 0.3333, 0.6667, 0.1687], ["N", 0.3333, 0.1667, 0.1687], ["N", 0.5, 0.5, 0.1687], ["N", 0.6667, 0.8333, 0.1687], ["N", 0.5, 0.0, 0.1687], ["N", 0.6667, 0.3333, 0.1687], ["N", 0.8333, 0.6667, 0.1687], ["N", 0.8333, 0.1667, 0.1687], ["Ga", 0.0, 0.5, 0.2079], ["Ga", 0.1667, 0.8333, 0.2079], ["Ga", 0.0, 0.0, 0.2079], ["Ga", 0.1667, 0.3333, 0.2079], ["Ga", 0.3333, 0.6667, 0.2079], ["Ga", 0.3333, 0.1667, 0.2079], ["Ga", 0.5, 0.5, 0.2079], ["Ga", 0.6667, 0.8333, 0.2079], ["Ga", 0.5, 0.0, 0.2079], ["Ga", 0.6667, 0.3333, 0.2079], ["Ga", 0.8333, 0.6667, 0.2079], ["Ga", 0.8333, 0.1667, 0.2079], ["N", 0.1667, 0.6667, 0.2207], ["N", 0.3333, 1.0, 0.2207], ["N", 0.1667, 0.1667, 0.2207], ["N", 0.3333, 0.5, 0.2207], ["N", 0.5, 0.8333, 0.2207], ["N", 0.5, 0.3333, 0.2207], ["N", 0.6667, 0.6667, 0.2207], ["N", 0.8333, 1.0, 0.2207], ["N", 0.6667, 0.1667, 0.2207], ["N", 0.8333, 0.5, 0.2207], ["N", 0.0, 0.8333, 0.2207], ["N", 1.0, 0.3333, 0.2207], ["H", 0.3333, 1.0, 0.2411], ["H", 0.1667, 0.1667, 0.2411], ["H", 0.3333, 0.5, 0.2411], ["H", 0.5, 0.8333, 0.2411], ["H", 0.6667, 0.6667, 0.2411], ["H", 0.6667, 0.1667, 0.2411], ["H", 0.8333, 0.5, 0.2411], ["H", 0.0, 0.8333, 0.2411], ["H", 1.0, 0.3333, 0.2411], ["O", 0.1389, 0.296, 0.5986], ["O", 0.6236, 0.1018, 0.6412], ["Zn", 0.6485, 0.0489, 0.7319], ["O", 0.1716, 0.8026, 0.8008], ["O", 0.96, 0.7016, 0.7322], ["N", 0.1586, 0.4845, 0.6515], ["Zn", 0.1505, 0.7492, 0.7369], ["Zn", 0.3106, 0.0077, 0.6135], ["O", 0.0887, 0.1261, 0.6983], ["Zn", 0.133, 0.0057, 0.7172], ["Zn", 0.945, 0.0081, 0.6689], ["Zn", 0.1468, 0.4799, 0.6134], ["N", 0.1576, 0.754, 0.9046], ["O", 0.649, 0.7453, 0.7679], ["O", 0.1957, 0.2993, 0.8189], ["O", 0.656, 0.3072, 0.9634], ["O", 0.4358, 0.5387, 0.8136], ["Zn", 0.7099, 0.8271, 0.7311], ["N", 0.3166, 0.4519, 0.7557], ["Zn", 0.9616, 0.0436, 0.8863], ["O", 0.9969, 0.6666, 0.64], ["Zn", 0.4032, 0.0289, 0.7235], ["N", 0.9267, 0.4302, 0.8648], ["Zn", 0.8289, 0.5149, 0.944], ["N", 0.6263, 0.4865, 0.8591], ["O", 0.9698, 0.289, 0.7724], ["Zn", 0.6999, 0.1481, 0.6811], ["N", 0.2344, 0.9564, 0.7407], ["O", 0.8742, 0.1572, 0.6746], ["Zn", 0.8647, 0.9314, 0.9435], ["Zn", 0.4674, 0.3461, 0.6225], ["Si", 0.3162, 0.4979, 0.6607], ["Zn", 0.8165, 0.4962, 0.6531], ["Si", 0.6686, 0.1697, 0.9501], ["O", 0.6804, 0.3044, 0.6951], ["N", 0.7118, 0.7967, 0.8229], ["O", 0.2909, 0.4727, 0.6928], ["O", 0.1544, 0.5606, 0.8172], ["O", 0.451, 0.9658, 0.5976], ["Zn", 0.7485, 0.7002, 0.8554], ["Zn", 0.2285, 0.9756, 0.7793], ["Zn", 0.9951, 0.7066, 0.8203], ["O", 0.9361, 0.7062, 0.8552], ["O", 0.3457, 0.3792, 0.6485], ["Si", 0.2258, 0.6875, 0.7947], ["O", 0.6615, 0.8216, 0.5985], ["O", 0.106, 0.1278, 0.6429], ["O", 0.6114, 0.3993, 0.6526], ["Zn", 0.4182, 0.7896, 0.7014], ["O", 0.5082, 0.8447, 0.9062], ["O", 0.7874, 0.1482, 0.6009], ["O", 0.0446, 0.396, 0.911], ["O", 0.8597, 0.1557, 0.8847], ["O", 0.6547, 0.1905, 0.9182], ["Zn", 0.8395, 0.991, 0.8272], ["Zn", 0.9055, 0.0945, 0.7674], ["Zn", 0.4435, 0.6176, 0.7761], ["O", 0.334, 0.1726, 0.9624], ["O", 0.3952, 0.7537, 0.7965], ["Zn", 0.2462, 0.2185, 0.6729], ["O", 0.6778, 0.7817, 0.8817], ["Zn", 0.7157, 0.9786, 0.6277], ["O", 0.3014, 0.8909, 0.6452], ["Zn", 0.4223, 0.4969, 0.7222], ["Zn", 0.5115, 0.3421, 0.9443], ["N", 0.0215, 0.9969, 0.9173], ["O", 0.0164, 0.0637, 0.8491], ["N", 0.3017, 0.1693, 0.6025], ["Zn", 0.443, 0.034, 0.6668], ["Si", 0.7778, 0.512, 0.785], ["O", 0.5331, 0.7157, 0.7098], ["Zn", 0.9865, 0.3186, 0.6554], ["O", 0.4088, 0.1849, 0.6787], ["N", 0.7784, 0.8747, 0.6497], ["Zn", 0.338, 0.5102, 0.9415], ["O", 0.1734, 0.8417, 0.9621], ["O", 0.4221, 0.2836, 0.9098], ["N", 0.6904, 0.545, 0.9254], ["O", 0.1812, 0.3434, 0.9586], ["O", 0.6452, 0.2901, 0.5998], ["Zn", 0.2893, 0.3206, 0.784], ["O", 0.8699, 0.6821, 0.5975], ["Zn", 0.8333, 0.8176, 0.6178], ["Si", 0.7193, 0.2271, 0.6191], ["Si", 0.0629, 0.2197, 0.8383], ["O", 0.0074, 0.0112, 0.5973], ["Zn", 0.0832, 0.8719, 0.9117], ["Si", 0.0086, 0.6742, 0.6083], ["N", 0.8092, 0.0331, 0.7337], ["O", 0.8812, 0.5784, 0.6878], ["O", 0.813, 0.6616, 0.9678], ["Zn", 0.7685, 0.4475, 0.8612], ["Zn", 0.952, 0.1879, 0.7121], ["O", 0.4485, 0.6536, 0.6516], ["O", 0.3308, 0.6712, 0.9588], ["N", 0.5225, 0.0127, 0.9604], ["Zn", 0.8018, 0.2794, 0.7651], ["O", 0.1044, 0.3332, 0.8634], ["Zn", 0.5242, 0.841, 0.9466], ["N", 0.818, 0.1769, 0.96], ["O", 0.9047, 0.9489, 0.7874], ["O", 0.4474, 0.5772, 0.9081], ["O", 0.9942, 0.3895, 0.7181], ["Zn", 0.5166, 0.7424, 0.8268], ["O", 0.3287, 0.1692, 0.7875], ["O", 0.1709, 0.6316, 0.7641], ["Zn", 0.646, 0.7457, 0.6764], ["O", 0.7845, 0.7524, 0.7038], ["O", 0.8004, 0.4522, 0.757], ["Zn", 0.8453, 0.4515, 0.7186], ["Zn", 0.542, 0.4592, 0.8258], ["Si", 0.7687, 0.7911, 0.7909], ["O", 0.5326, 0.4344, 0.7034], ["O", 0.3243, 0.64, 0.5983], ["Zn", 0.5098, 0.2297, 0.776], ["Si", 0.9745, 0.3277, 0.8829], ["Zn", 0.4801, 0.1717, 0.8955], ["Zn", 0.3429, 0.8599, 0.8907], ["O", 0.0432, 0.8572, 0.6869], ["Si", 0.5587, 0.3381, 0.6835], ["N", 0.6757, 0.798, 0.9568], ["Zn", 0.132, 0.4367, 0.7537], ["Si", 0.913, 0.7233, 0.7031], ["Si", 0.6722, 0.638, 0.951], ["O", 0.1484, 0.8129, 0.5968], ["Zn", 0.3466, 0.0052, 0.9554], ["O", 0.9919, 0.5147, 0.9595], ["O", 0.8731, 0.4974, 0.8081], ["O", 0.4822, 0.0321, 0.876], ["Zn", 0.0308, 0.6272, 0.878], ["O", 0.0129, 0.5367, 0.5961], ["N", 0.5208, 0.9969, 0.7002], ["Zn", 0.5579, 0.4765, 0.8953], ["O", 0.2184, 0.7154, 0.6992], ["O", 0.0057, 0.0471, 0.9683], ["O", 0.4154, 0.6842, 0.8616], ["Zn", 0.9584, 0.4006, 0.825], ["O", 0.9173, 0.1991, 0.8251], ["Si", 0.14, 0.1535, 0.6114], ["Zn", 0.5069, 0.6496, 0.6149], ["Zn", 0.1584, 0.1468, 0.9438], ["Zn", 0.275, 0.5011, 0.8363], ["Zn", 0.1384, 0.7704, 0.6685], ["Zn", 0.9896, 0.3217, 0.9456], ["Zn", 0.1348, 0.5152, 0.6937], ["Si", 0.5147, 0.7173, 0.8889], ["O", 0.5189, 0.5021, 0.5983], ["Zn", 0.358, 0.7978, 0.6194], ["O", 0.8307, 0.6806, 0.7888], ["O", 0.8441, 0.3502, 0.6367], ["O", 0.6071, 0.1549, 0.7582], ["O", 0.6115, 0.4176, 0.7921], ["Zn", 0.6576, 0.056, 0.8923], ["O", 0.5137, 0.5143, 0.9642], ["Zn", 0.161, 0.6792, 0.9418]]}, "structure_after_r2scan": {"lattice_angstrom": [[9.567, 5.524, 0.0], [-9.567, 5.524, 0.0], [0.0, 0.0, 49.976]], "sites_fractional": [["Ga", 1.0, 0.5045, 0.5595], ["Ga", 0.1678, 0.8355, 0.5593], ["Ga", 0.0013, 0.0017, 0.5604], ["Ga", 0.1653, 0.3308, 0.561], ["Ga", 0.3331, 0.6657, 0.5609], ["Ga", 0.3323, 0.171, 0.5638], ["Ga", 0.5021, 0.4991, 0.5617], ["Ga", 0.6667, 0.8348, 0.5618], ["Ga", 0.4952, 0.9946, 0.5625], ["Ga", 0.6631, 0.3271, 0.5629], ["Ga", 0.8326, 0.6675, 0.5607], ["Ga", 0.8286, 0.1655, 0.5633], ["N", 0.1687, 0.6686, 0.5474], ["N", 0.333, 0.0047, 0.549], ["N", 0.1672, 0.1674, 0.548], ["N", 0.3327, 0.4973, 0.5488], ["N", 0.4998, 0.8315, 0.5485], ["N", 0.5004, 0.3315, 0.5494], ["N", 0.6679, 0.6686, 0.5487], ["N", 0.8337, 0.003, 0.5494], ["N", 0.6633, 0.1623, 0.5491], ["N", 0.8284, 0.4974, 0.5491], ["N", 0.9989, 0.8342, 0.5479], ["N", 0.9971, 0.3335, 0.5499], ["Ga", 0.1677, 0.6673, 0.5088], ["Ga", 0.3341, 0.0018, 0.5098], ["Ga", 0.1676, 0.1668, 0.5093], ["Ga", 0.3335, 0.4996, 0.5097], ["Ga", 0.5001, 0.8335, 0.5096], ["Ga", 0.4998, 0.3325, 0.5101], ["Ga", 0.6667, 0.6671, 0.5096], ["Ga", 0.8331, 0.0006, 0.5099], ["Ga", 0.666, 0.1659, 0.5101], ["Ga", 0.8316, 0.4992, 0.5096], ["Ga", 0.9998, 0.8336, 0.509], ["Ga", 0.9993, 0.3325, 0.5099], ["N", 0.0, 0.5, 0.4966], ["N", 0.1667, 0.8333, 0.4966], ["N", 0.0, 0.0, 0.4966], ["N", 0.1667, 0.3333, 0.4966], ["N", 0.3333, 0.6667, 0.4966], ["N", 0.3333, 0.1667, 0.4966], ["N", 0.5, 0.5, 0.4966], ["N", 0.6667, 0.8333, 0.4966], ["N", 0.5, 0.0, 0.4966], ["N", 0.6667, 0.3333, 0.4966], ["N", 0.8333, 0.6667, 0.4966], ["N", 0.8333, 0.1667, 0.4966], ["Ga", 0.0, 0.5, 0.4575], ["Ga", 0.1667, 0.8333, 0.4575], ["Ga", 0.0, 0.0, 0.4575], ["Ga", 0.1667, 0.3333, 0.4575], ["Ga", 0.3333, 0.6667, 0.4575], ["Ga", 0.3333, 0.1667, 0.4575], ["Ga", 0.5, 0.5, 0.4575], ["Ga", 0.6667, 0.8333, 0.4575], ["Ga", 0.5, 0.0, 0.4575], ["Ga", 0.6667, 0.3333, 0.4575], ["Ga", 0.8333, 0.6667, 0.4575], ["Ga", 0.8333, 0.1667, 0.4575], ["N", 0.1667, 0.6667, 0.4447], ["N", 0.3333, 1.0, 0.4447], ["N", 0.1667, 0.1667, 0.4447], ["N", 0.3333, 0.5, 0.4447], ["N", 0.5, 0.8333, 0.4447], ["N", 0.5, 0.3333, 0.4447], ["N", 0.6667, 0.6667, 0.4447], ["N", 0.8333, 1.0, 0.4447], ["N", 0.6667, 0.1667, 0.4447], ["N", 0.8333, 0.5, 0.4447], ["N", 0.0, 0.8333, 0.4447], ["N", 1.0, 0.3333, 0.4447], ["Ga", 0.1667, 0.6667, 0.4055], ["Ga", 0.3333, 1.0, 0.4055], ["Ga", 0.1667, 0.1667, 0.4055], ["Ga", 0.3333, 0.5, 0.4055], ["Ga", 0.5, 0.8333, 0.4055], ["Ga", 0.5, 0.3333, 0.4055], ["Ga", 0.6667, 0.6667, 0.4055], ["Ga", 0.8333, 1.0, 0.4055], ["Ga", 0.6667, 0.1667, 0.4055], ["Ga", 0.8333, 0.5, 0.4055], ["Ga", 0.0, 0.8333, 0.4055], ["Ga", 1.0, 0.3333, 0.4055], ["N", 0.0, 0.5, 0.3927], ["N", 0.1667, 0.8333, 0.3927], ["N", 0.0, 0.0, 0.3927], ["N", 0.1667, 0.3333, 0.3927], ["N", 0.3333, 0.6667, 0.3927], ["N", 0.3333, 0.1667, 0.3927], ["N", 0.5, 0.5, 0.3927], ["N", 0.6667, 0.8333, 0.3927], ["N", 0.5, 0.0, 0.3927], ["N", 0.6667, 0.3333, 0.3927], ["N", 0.8333, 0.6667, 0.3927], ["N", 0.8333, 0.1667, 0.3927], ["Ga", 0.0, 0.5, 0.3535], ["Ga", 0.1667, 0.8333, 0.3535], ["Ga", 0.0, 0.0, 0.3535], ["Ga", 0.1667, 0.3333, 0.3535], ["Ga", 0.3333, 0.6667, 0.3535], ["Ga", 0.3333, 0.1667, 0.3535], ["Ga", 0.5, 0.5, 0.3535], ["Ga", 0.6667, 0.8333, 0.3535], ["Ga", 0.5, 0.0, 0.3535], ["Ga", 0.6667, 0.3333, 0.3535], ["Ga", 0.8333, 0.6667, 0.3535], ["Ga", 0.8333, 0.1667, 0.3535], ["N", 0.1667, 0.6667, 0.3407], ["N", 0.3333, 1.0, 0.3407], ["N", 0.1667, 0.1667, 0.3407], ["N", 0.3333, 0.5, 0.3407], ["N", 0.5, 0.8333, 0.3407], ["N", 0.5, 0.3333, 0.3407], ["N", 0.6667, 0.6667, 0.3407], ["N", 0.8333, 1.0, 0.3407], ["N", 0.6667, 0.1667, 0.3407], ["N", 0.8333, 0.5, 0.3407], ["N", 0.0, 0.8333, 0.3407], ["N", 1.0, 0.3333, 0.3407], ["H", 0.3333, 1.0, 0.3203], ["H", 0.1667, 0.1667, 0.3203], ["H", 0.3333, 0.5, 0.3203], ["H", 0.5, 0.8333, 0.3203], ["H", 0.6667, 0.6667, 0.3203], ["H", 0.6667, 0.1667, 0.3203], ["H", 0.8333, 0.5, 0.3203], ["H", 0.0, 0.8333, 0.3203], ["H", 1.0, 0.3333, 0.3203], ["Ga", 0.9982, 0.5008, 0.9975], ["Ga", 0.1657, 0.8349, 0.9999], ["Ga", 0.001, 0.0038, 0.003], ["Ga", 0.1693, 0.3329, 0.9977], ["Ga", 0.3317, 0.6651, 0.9967], ["Ga", 0.3338, 0.1691, 0.0007], ["Ga", 0.5013, 0.5019, 0.0022], ["Ga", 0.6716, 0.8291, 0.9971], ["Ga", 0.5062, 0.9996, 0.9994], ["Ga", 0.6663, 0.3295, 0.0015], ["Ga", 0.8348, 0.6683, 0.0034], ["Ga", 0.8337, 0.1638, 0.9975], ["N", 0.1663, 0.6657, 0.0112], ["N", 0.3369, 0.0013, 0.0123], ["N", 0.1719, 0.1728, 0.0138], ["N", 0.3322, 0.5013, 0.0117], ["N", 0.5011, 0.8285, 0.0107], ["N", 0.5016, 0.3341, 0.0132], ["N", 0.6669, 0.6676, 0.0144], ["N", 0.8273, 0.9973, 0.013], ["N", 0.6687, 0.1653, 0.0135], ["N", 0.8342, 0.4978, 0.0128], ["N", 0.0025, 0.8355, 0.0139], ["N", 0.0023, 0.3347, 0.0107], ["Ga", 0.1668, 0.666, 0.0509], ["Ga", 0.3343, 0.0003, 0.0516], ["Ga", 0.168, 0.1687, 0.0523], ["Ga", 0.332, 0.5002, 0.0512], ["Ga", 0.5004, 0.8321, 0.0506], ["Ga", 0.5002, 0.3332, 0.0522], ["Ga", 0.6665, 0.668, 0.0526], ["Ga", 0.8308, 0.9995, 0.0516], ["Ga", 0.6672, 0.1658, 0.0519], ["Ga", 0.8341, 0.4991, 0.052], ["Ga", 0.0012, 0.8341, 0.0526], ["Ga", 0.0001, 0.3332, 0.0505], ["N", 0.0, 0.5, 0.0648], ["N", 0.1667, 0.8333, 0.0648], ["N", 0.0, 0.0, 0.0648], ["N", 0.1667, 0.3333, 0.0648], ["N", 0.3333, 0.6667, 0.0648], ["N", 0.3333, 0.1667, 0.0648], ["N", 0.5, 0.5, 0.0648], ["N", 0.6667, 0.8333, 0.0648], ["N", 0.5, 0.0, 0.0648], ["N", 0.6667, 0.3333, 0.0648], ["N", 0.8333, 0.6667, 0.0648], ["N", 0.8333, 0.1667, 0.0648], ["Ga", 0.0, 0.5, 0.1039], ["Ga", 0.1667, 0.8333, 0.1039], ["Ga", 0.0, 0.0, 0.1039], ["Ga", 0.1667, 0.3333, 0.1039], ["Ga", 0.3333, 0.6667, 0.1039], ["Ga", 0.3333, 0.1667, 0.1039], ["Ga", 0.5, 0.5, 0.1039], ["Ga", 0.6667, 0.8333, 0.1039], ["Ga", 0.5, 0.0, 0.1039], ["Ga", 0.6667, 0.3333, 0.1039], ["Ga", 0.8333, 0.6667, 0.1039], ["Ga", 0.8333, 0.1667, 0.1039], ["N", 0.1667, 0.6667, 0.1167], ["N", 0.3333, 1.0, 0.1167], ["N", 0.1667, 0.1667, 0.1167], ["N", 0.3333, 0.5, 0.1167], ["N", 0.5, 0.8333, 0.1167], ["N", 0.5, 0.3333, 0.1167], ["N", 0.6667, 0.6667, 0.1167], ["N", 0.8333, 1.0, 0.1167], ["N", 0.6667, 0.1667, 0.1167], ["N", 0.8333, 0.5, 0.1167], ["N", 0.0, 0.8333, 0.1167], ["N", 1.0, 0.3333, 0.1167], ["Ga", 0.1667, 0.6667, 0.1559], ["Ga", 0.3333, 1.0, 0.1559], ["Ga", 0.1667, 0.1667, 0.1559], ["Ga", 0.3333, 0.5, 0.1559], ["Ga", 0.5, 0.8333, 0.1559], ["Ga", 0.5, 0.3333, 0.1559], ["Ga", 0.6667, 0.6667, 0.1559], ["Ga", 0.8333, 1.0, 0.1559], ["Ga", 0.6667, 0.1667, 0.1559], ["Ga", 0.8333, 0.5, 0.1559], ["Ga", 0.0, 0.8333, 0.1559], ["Ga", 1.0, 0.3333, 0.1559], ["N", 0.0, 0.5, 0.1687], ["N", 0.1667, 0.8333, 0.1687], ["N", 0.0, 0.0, 0.1687], ["N", 0.1667, 0.3333, 0.1687], ["N", 0.3333, 0.6667, 0.1687], ["N", 0.3333, 0.1667, 0.1687], ["N", 0.5, 0.5, 0.1687], ["N", 0.6667, 0.8333, 0.1687], ["N", 0.5, 0.0, 0.1687], ["N", 0.6667, 0.3333, 0.1687], ["N", 0.8333, 0.6667, 0.1687], ["N", 0.8333, 0.1667, 0.1687], ["Ga", 0.0, 0.5, 0.2079], ["Ga", 0.1667, 0.8333, 0.2079], ["Ga", 0.0, 0.0, 0.2079], ["Ga", 0.1667, 0.3333, 0.2079], ["Ga", 0.3333, 0.6667, 0.2079], ["Ga", 0.3333, 0.1667, 0.2079], ["Ga", 0.5, 0.5, 0.2079], ["Ga", 0.6667, 0.8333, 0.2079], ["Ga", 0.5, 0.0, 0.2079], ["Ga", 0.6667, 0.3333, 0.2079], ["Ga", 0.8333, 0.6667, 0.2079], ["Ga", 0.8333, 0.1667, 0.2079], ["N", 0.1667, 0.6667, 0.2207], ["N", 0.3333, 1.0, 0.2207], ["N", 0.1667, 0.1667, 0.2207], ["N", 0.3333, 0.5, 0.2207], ["N", 0.5, 0.8333, 0.2207], ["N", 0.5, 0.3333, 0.2207], ["N", 0.6667, 0.6667, 0.2207], ["N", 0.8333, 1.0, 0.2207], ["N", 0.6667, 0.1667, 0.2207], ["N", 0.8333, 0.5, 0.2207], ["N", 0.0, 0.8333, 0.2207], ["N", 1.0, 0.3333, 0.2207], ["H", 0.3333, 1.0, 0.2411], ["H", 0.1667, 0.1667, 0.2411], ["H", 0.3333, 0.5, 0.2411], ["H", 0.5, 0.8333, 0.2411], ["H", 0.6667, 0.6667, 0.2411], ["H", 0.6667, 0.1667, 0.2411], ["H", 0.8333, 0.5, 0.2411], ["H", 0.0, 0.8333, 0.2411], ["H", 1.0, 0.3333, 0.2411], ["O", 0.1473, 0.304, 0.5985], ["O", 0.6371, 0.1113, 0.6411], ["Zn", 0.6618, 0.0503, 0.7283], ["O", 0.1986, 0.8267, 0.8015], ["O", 0.9803, 0.7082, 0.7304], ["N", 0.1639, 0.4968, 0.652], ["Zn", 0.1773, 0.7809, 0.7362], ["Zn", 0.3224, 0.0131, 0.6131], ["O", 0.1103, 0.155, 0.6987], ["Zn", 0.1632, 0.0391, 0.7171], ["Zn", 0.9646, 0.0334, 0.6696], ["Zn", 0.1533, 0.4912, 0.6137], ["N", 0.1765, 0.7763, 0.9064], ["O", 0.6732, 0.7661, 0.7685], ["O", 0.2093, 0.3252, 0.8196], ["O", 0.6537, 0.3052, 0.9637], ["O", 0.4541, 0.5481, 0.8112], ["Zn", 0.7431, 0.8695, 0.7352], ["N", 0.3373, 0.4755, 0.7548], ["Zn", 0.9812, 0.0755, 0.8889], ["O", 0.0097, 0.6785, 0.6402], ["Zn", 0.4374, 0.0665, 0.7281], ["N", 0.9239, 0.4523, 0.8806], ["Zn", 0.8297, 0.5144, 0.9424], ["N", 0.6281, 0.4794, 0.8598], ["O", 0.9957, 0.3282, 0.7713], ["Zn", 0.7087, 0.1675, 0.6806], ["N", 0.254, 0.9832, 0.7416], ["O", 0.8854, 0.1737, 0.6779], ["Zn", 0.8654, 0.9324, 0.9435], ["Zn", 0.475, 0.3546, 0.6228], ["Si", 0.33, 0.5303, 0.66], ["Zn", 0.826, 0.5129, 0.6529], ["Si", 0.6668, 0.1691, 0.9502], ["O", 0.6977, 0.3292, 0.6942], ["N", 0.7326, 0.7913, 0.8232], ["O", 0.3271, 0.5345, 0.6925], ["O", 0.1792, 0.5838, 0.8147], ["O", 0.4587, 0.9646, 0.5982], ["Zn", 0.7574, 0.6912, 0.8566], ["Zn", 0.2443, 0.0001, 0.7802], ["Zn", 0.0236, 0.7107, 0.822], ["O", 0.9575, 0.7313, 0.8551], ["O", 0.3654, 0.4124, 0.6495], ["Si", 0.2567, 0.7174, 0.7937], ["O", 0.673, 0.8319, 0.5989], ["O", 0.1216, 0.1482, 0.6431], ["O", 0.6205, 0.4137, 0.6515], ["Zn", 0.432, 0.8017, 0.7007], ["O", 0.5145, 0.8481, 0.9049], ["O", 0.8007, 0.1613, 0.6009], ["O", 0.0907, 0.3919, 0.9128], ["O", 0.8749, 0.1757, 0.8869], ["O", 0.652, 0.1901, 0.9185], ["Zn", 0.8895, 0.963, 0.8319], ["Zn", 0.9243, 0.125, 0.7781], ["Zn", 0.4671, 0.6413, 0.7749], ["O", 0.3357, 0.1751, 0.9628], ["O", 0.4249, 0.7775, 0.7963], ["Zn", 0.264, 0.2446, 0.6721], ["O", 0.6789, 0.7716, 0.8817], ["Zn", 0.7214, 0.9882, 0.6284], ["O", 0.3164, 0.9067, 0.6453], ["Zn", 0.4395, 0.5141, 0.7217], ["Zn", 0.5101, 0.3465, 0.9442], ["N", 0.0278, 0.007, 0.9183], ["O", 0.0387, 0.0972, 0.8513], ["N", 0.3105, 0.1767, 0.6028], ["Zn", 0.4456, 0.0463, 0.6689], ["Si", 0.8011, 0.5213, 0.7848], ["O", 0.5722, 0.7597, 0.7107], ["Zn", 0.9938, 0.3311, 0.6571], ["O", 0.4218, 0.2061, 0.6785], ["N", 0.7987, 0.8959, 0.6501], ["Zn", 0.2928, 0.499, 0.934], ["O", 0.1748, 0.8471, 0.963], ["O", 0.4189, 0.2822, 0.9097], ["N", 0.6866, 0.5427, 0.9254], ["O", 0.1794, 0.3424, 0.9596], ["O", 0.6535, 0.2975, 0.5999], ["Zn", 0.3163, 0.3526, 0.7851], ["O", 0.8757, 0.691, 0.5981], ["Zn", 0.849, 0.8366, 0.618], ["Si", 0.7312, 0.2382, 0.6192], ["Si", 0.0696, 0.2442, 0.8371], ["O", 0.0163, 0.0196, 0.5978], ["Zn", 0.0994, 0.8915, 0.9123], ["Si", 0.0161, 0.6842, 0.6084], ["N", 0.8328, 0.081, 0.7418], ["O", 0.8701, 0.6093, 0.6866], ["O", 0.8172, 0.6639, 0.9672], ["Zn", 0.7675, 0.4405, 0.8664], ["Zn", 0.9709, 0.2089, 0.7148], ["O", 0.4458, 0.6872, 0.6473], ["O", 0.3271, 0.668, 0.9581], ["N", 0.5217, 0.0105, 0.9604], ["Zn", 0.8134, 0.2759, 0.7561], ["O", 0.097, 0.3596, 0.8607], ["Zn", 0.5233, 0.8373, 0.9457], ["N", 0.8174, 0.1781, 0.9601], ["O", 0.9301, 0.9587, 0.7892], ["O", 0.4384, 0.5764, 0.9064], ["O", 0.0111, 0.4154, 0.7182], ["Zn", 0.5424, 0.7549, 0.826], ["O", 0.3473, 0.1945, 0.789], ["O", 0.2041, 0.6655, 0.7628], ["Zn", 0.6874, 0.7936, 0.68], ["O", 0.8365, 0.8216, 0.7078], ["O", 0.8162, 0.4569, 0.7566], ["Zn", 0.8659, 0.4904, 0.7183], ["Zn", 0.5576, 0.4683, 0.8255], ["Si", 0.7924, 0.7988, 0.791], ["O", 0.5487, 0.4572, 0.7024], ["O", 0.3281, 0.6453, 0.5978], ["Zn", 0.5263, 0.248, 0.7762], ["Si", 0.9908, 0.3491, 0.8861], ["Zn", 0.487, 0.1813, 0.8942], ["Zn", 0.3574, 0.8779, 0.891], ["O", 0.0715, 0.8839, 0.687], ["Si", 0.5731, 0.3586, 0.6828], ["N", 0.676, 0.7977, 0.957], ["Zn", 0.1587, 0.4703, 0.7506], ["Si", 0.9373, 0.7565, 0.7032], ["Si", 0.6728, 0.6373, 0.9512], ["O", 0.1535, 0.8228, 0.5967], ["Zn", 0.3483, 0.0086, 0.9544], ["O", 0.9926, 0.5152, 0.9589], ["O", 0.9016, 0.5129, 0.8079], ["O", 0.4969, 0.0448, 0.8746], ["Zn", 0.034, 0.6514, 0.8814], ["O", 0.0169, 0.5449, 0.5963], ["N", 0.5308, 0.0129, 0.7003], ["Zn", 0.5529, 0.4774, 0.8953], ["O", 0.2345, 0.738, 0.6987], ["O", 0.0036, 0.0467, 0.9689], ["O", 0.4266, 0.6898, 0.8593], ["Zn", 0.9999, 0.41, 0.8058], ["O", 0.9326, 0.2067, 0.8189], ["Si", 0.15, 0.1638, 0.6114], ["Zn", 0.5156, 0.6556, 0.6135], ["Zn", 0.1595, 0.1527, 0.9452], ["Zn", 0.2963, 0.5234, 0.8354], ["Zn", 0.1542, 0.789, 0.6678], ["Zn", 0.99, 0.3197, 0.9459], ["Zn", 0.1462, 0.5381, 0.693], ["Si", 0.5171, 0.7186, 0.8878], ["O", 0.5256, 0.5071, 0.5978], ["Zn", 0.3838, 0.8045, 0.6231], ["O", 0.8518, 0.6893, 0.7867], ["O", 0.852, 0.3616, 0.6375], ["O", 0.6043, 0.1655, 0.7543], ["O", 0.6367, 0.4288, 0.7931], ["Zn", 0.6701, 0.0719, 0.8914], ["O", 0.5218, 0.5134, 0.9652], ["Zn", 0.1644, 0.6888, 0.9426]]}, "definitions": "The barrier for holes is the channel's valence edge less the insulator's, and that for electrons is the insulator's conduction edge less the channel's. By our own rule, the glass's valence edge passes over one filled level for every 20 anions, which in oxides usually puts it 0.2 to 0.7 eV under the highest, and with nitrogen can put it further. Its conduction edge passes over up to as many empty levels that are spread over fewer than ten atoms.", "run_times": ["r²SCAN and HSE06 on the channel's crystal (4 atoms): 11 s on 16 vCPUs (Intel Xeon).", "melt, quench and vibrations of the glass with PET-MAD, 6 runs (136 atoms): 2,108 to 3,114 s each on 4 vCPUs (AMD EPYC, Intel Xeon).", "r²SCAN relaxation of the glass in the DFT code, 6 runs (136 atoms): 397 to 1,046 s each on 16 vCPUs (AMD EPYC, Intel Xeon).", "levels of the glass in the DFT code, once with HSE06 and twice with dielectric-dependent PBE0, 6 runs (136 atoms): 532 to 1,501 s each on 16 vCPUs (AMD EPYC, Intel Xeon).", "melt and quench of the insulator on the channel with PET-MAD, 10 runs (323 atoms): 772 to 1,917 s each on 16 vCPUs (AMD EPYC, Intel Xeon).", "r²SCAN relaxation of the stack in the DFT code, 10 runs (413 atoms): 379 to 1,086 s each on 16 vCPUs (AMD EPYC, Intel Xeon)."]}